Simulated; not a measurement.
{"formula": "CoSn", "space_group": "P6/mmm", "property": "phonon-limited electrical resistivity", "method": {"name": "An attempt at harmonic phonons and their coupling to the electrons by linear response in r²SCAN, without spin–orbit coupling, and then at the Boltzmann equation, whose result our own script scales to the converged plasma energy", "program": "dft", "known_error": "In our tests it gave 0.35 to 1.6 times the measured resistivities of 37 compounds, and typically 0.85 times."}, "notes": ["The remaining notes are on the crystal's structure and ground state.", "r²SCAN puts the magnetic metals Cr, Fe and Co too low in energy beside many of their compounds, so one that has been made can seem unstable, most of all where that element is among its competing phases. r²SCAN puts grey tin, the reference for Sn, about 0.1 eV per atom too far below white tin, the metal (against the real difference in Mehl et al., arXiv:2010.07168). So a metal's formation energy can be about 0.1 eV too high for each Sn atom, as our fit to measured intermetallics also finds, with a wide scatter. That changes its energy above the hull only where elemental Sn is a competing phase.", "r²SCAN can give a metal moments that are too large, or that the real one lacks, and can choose the wrong order."], "caution": "Some of these results are doubtful; see the notes after them.", "structure": {"cell": {"a": 5.256, "c": 4.291}, "sites": [["Co", "3f", 0.5, 0, 0], ["Sn", "1a", 0, 0, 0], ["Sn", "2d", "1/3", "2/3", 0.5]], "relaxed_in": "r²SCAN", "starting_structure": "a calculated one from the Materials Project"}, "values": {"resistivity_300K_microohm_cm": null}, "measured": ["The measured resistivity is 120 μΩ cm, in the basal plane, at an unstated temperature, on a single crystal (quoted by Nakatani et al., arXiv:2508.21711, 2025).", "A measured resistivity includes scattering by defects, and in a magnet by spins."], "ground_state": {"method": "r²SCAN", "program": "dft", "energy_above_hull_meV_per_atom": 52, "magnetic_order": "antiferromagnetic"}, "notes_on_the_results": {"notes": ["No value is given. The ground state has moments, which a run in PBEsol didn't keep, and this calculation is of the crystal without them.", "The run's numbers follow all the same. They may be far off.", "The DFT code relaxed the crystal again in r²SCAN, where its volume is 2.9% smaller and its cell's proportions change by 2%. Linear response gave its harmonic phonons and their coupling to the electrons, on a mesh that stands for a supercell 13 Å wide. The electrons' smearing of 0.4 eV, with which the phonons were calculated, can hide a weak charge-density wave. For the sums over the Fermi surface, the phonons and their coupling were interpolated onto a much denser mesh.", "By the Boltzmann equation, phonons give a perfect crystal 9.01 μΩ cm at 300 K, as the inverse of its mean conductivity. It is 53.3 in the plane of a and b, and 3.38 along c.", "Carriers, in r²SCAN: a plasma energy of 4.40 eV, 0.36 states per eV per atom at the Fermi level, and a root mean square speed of 0.59 × 10⁶ m/s. The plasma energy is a root mean square over directions. It is 1.84 in the plane of a and b, and 7.17 along c. The density of states is averaged over much less than 0.1 eV, and a mean over that range differs from it.", "Scattering: λ = 0.15, and λ_tr = 0.15 with each collision counted by how much it turns the current. Half of λ_tr comes from phonons under 17.1 meV. The lifetime, by Drude's formula, is 28.0 fs.", "In μΩ cm, the resistivity is 1207 λ_tr over the square of the plasma energy in eV, times 0.95 for how fully 300 K excites the phonons, and times 1.00 for the rest: the current favours the states that scatter least, and the bands change within kT of the Fermi level. With only the temperature and the phonons' excitation changed, as in Ziman's formula, it rises by 0.365% per K at 300 K, and falls to 1.3 μΩ cm at 77 K, where that formula errs high. Half of the resistivity at 77 K comes from phonons under 15.0 meV.", "The mean free path, weighted by the current, is 16.1 nm. A square wire 8 nm wide along c, the best of three directions at right angles, would have 5.92 μΩ cm, if its walls scatter every electron diffusely. Wires in other directions may differ: in our two tests on cubic metals, they gave up to 7% more in NiAl, and about twice as much in ReO₃.", "By Drude's formula, the resistivity is scaled from the plasma energy on the Fermi surface's mesh to the converged one. The mean free path isn't scaled, and its change with the mesh isn't given. With an eighth of the points on the mesh for the Fermi surface, the resistivity comes out 4% lower, and changes by up to 4% along single directions, and the wire's differs by 5%. The full mesh's density of states is within 3% of the converged one. The phonons' own mesh wasn't refined. The phonons were calculated directly at none of the wavevectors that would double the primitive cell, so an instability there could be missed.", "The remaining notes are on the crystal's structure and ground state.", "Learned potentials relaxed some other structures of this formula and put them higher, and DFT didn't calculate them, so one may still be lower.", "A non-collinear magnetic order, of which none was calculated, is likely to be lower.", "In its magnetic order, a distortion strains the crystal by up to 1.7% and shifts atoms by up to 0.02 Å, which is averaged out in the structure that is given."]}, "run_times": {"this_property": ["r²SCAN single point, 2 runs (6 atoms): 8 s (150 k-points) and 18 s (1,200 k-points) on 4 vCPUs (Intel Xeon).", "r²SCAN relaxation (6 atoms, 441 k-points, 6 steps): 22 s on 4 vCPUs (Intel Xeon).", "r²SCAN DFPT electron–phonon coupling with its ground state, Boltzmann resistivity and Eliashberg equations (6 atoms, 9×9×9 k-mesh, 3×3×3 q-mesh, 20×20×20 fine k- and q-mesh): 65 min on 60 vCPUs (Intel Xeon).", "Together these used 65 vCPU-hours."]}}